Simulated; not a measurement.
{"formula": "HgZrTeO6", "space_group": "P-31c", "property": "effective masses", "method": {"name": "r²SCAN without spin–orbit coupling or phonons, as the bare bands' conductivity masses, averaged over each edge's carriers at 300 K", "program": "The DFT code and BoltzTraP2 26.3.1", "known_error": "In our tests against HSE06 with spin–orbit coupling, r²SCAN's mean masses were 8% off for the electrons of 12 semiconductors and 13% off for the holes of nine, which were mostly too light."}, "notes": ["A carrier's mass is the harmonic mean over directions.", "The distance to the next band is the least at one k-point, among the states within 0.1 eV of the edge.", "Spin–orbit coupling on its heavy atoms can change the masses markedly.", "The remaining notes are on the crystal's structure and ground state.", "The gap in r²SCAN is typically 20 to 30% too narrow, by our tests."], "values": {"electron_mass_mₑ": 0.37, "electron_density_of_states_mass_mₑ": 0.36, "effective_density_of_conduction_states_at_300_K_per_cm3": 5.4e+18, "conduction_bottom_at": "Γ", "distance_to_the_next_conduction_band_eV": 1.18, "hole_mass_mₑ": 1.3, "hole_masses_by_direction_mₑ": {"in the ab plane": 1.4, "along c": 1.1}, "hole_density_of_states_mass_mₑ": 2.9, "effective_density_of_valence_states_at_300_K_per_cm3": 1.3e+20, "valence_top_at": "M", "distance_to_the_next_valence_band_eV": 0.29}, "structure": {"cell": {"a": 5.421, "c": 9.58}, "sites": [["Hg", "2b", 0, 0, 0], ["Zr", "2c", "1/3", "2/3", 0.25], ["Te", "2d", "2/3", "1/3", 0.25], ["O", "12i", 0.0241, 0.3825, 0.639]], "relaxed_in": "r²SCAN", "starting_structure": "a calculated one from the Alexandria database"}, "ground_state": {"method": "r²SCAN", "program": "dft", "energy_above_hull_meV_per_atom": 67, "magnetic_order": "none"}, "run_times": {"this_property": ["r²SCAN single point with band energies (18 atoms, 48 k-points, bands at 40 k-points): 15 s on 4 vCPUs (Intel Xeon).", "r²SCAN single point with band energies, 4 runs (18 atoms, 48 k-points): from 10 s (bands at 164 k-points) to 32 s (bands at 320 k-points) on 16 vCPUs (Intel Xeon), summing to 91 s.", "BoltzTraP2, band interpolation and Boltzmann transport (18 atoms, 5 bands, 364 irreducible k-points): 8 s on 4 vCPUs (Intel Xeon).", "Together these used 26 vCPU-minutes."]}}